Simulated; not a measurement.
{"formula": "SrLaAgS3", "space_group": "Pnma", "property": "Bader charges", "method": {"name": "r²SCAN+rVV10, with Bader's analysis of the density", "program": "our DFT code", "known_error": "In our tests on over 100 crystals, our DFT code's and VASP's mean charges of an element differed by 0.01 e in the median, and by about 0.3 e at most, in perchlorates, where our DFT code's match a calculation with all the electrons."}, "notes": ["Sites are numbered by element in the order of the structure's list, and are given only where an element's atoms differ by 0.05 e or more.", "A Bader charge is not an oxidation state: in a salt it's usually smaller, and in an alloy it also counts how the atoms share the space.", "Our own script averages the atoms' charges, and gives any maximum of the density on a bond between two like atoms of a non-metal or metalloid to those atoms.", "The remaining notes are on the crystal's structure and ground state.", "r²SCAN+rVV10 puts Cu's and Ag's filled d levels too high, so such a compound's gap is typically 0.6 to 1.1 eV too narrow, and can close."], "structure": {"cell": {"a": 13.469, "b": 4.126, "c": 10.883}, "sites": [["Ag", "4c", 0.0014, 0.25, 0.0878], ["Sr", "4c", 0.2717, 0.25, 0.5395], ["La", "4c", 0.4837, 0.25, 0.827], ["S", "4c", 0.1161, 0.25, 0.8832], ["S", "4c", 0.1465, 0.25, 0.2379], ["S", "4c", 0.3907, 0.25, 0.0645]], "relaxed_in": "r²SCAN+rVV10", "starting_structure": "a calculated one from the Open Quantum Materials Database"}, "values": {"mean_charges_e": {"Ag": 0.22, "Sr": 1.56, "La": 1.88, "S": -1.22}, "charges_of_unlike_sites_e": {"S1": -1.06, "S2": -1.23, "S3": -1.36}, "mean_basin_volumes_Å3": {"Ag": 18.7, "Sr": 19.6, "La": 20.5, "S": 30.8}}, "ground_state": {"method": "r²SCAN+rVV10", "program": "our DFT code", "energy_above_hull_meV_per_atom": 70, "magnetic_order": "none"}, "run_times": {"this_property": ["Our DFT code, r²SCAN+rVV10 single point with Bader charges (24 atoms, 72 k-points): 27 s on 16 vCPUs (Intel Xeon)."]}}